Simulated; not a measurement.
{"formula": "VGaAl", "space_group": "I4/mmm", "property": "relaxed structure and formation energy", "method": {"name": "r²SCAN", "program": "dft", "known_error": "On alloys and other crystals with few anions or none in our tests, it missed measured formation enthalpies by 0.05 eV per atom and volumes by 1.5% on average. Its competing phases and elements may have used any of our builds. Put on one zero, their energies agreed within 0.13 meV per atom in nine of ten, but about one magnetic run in fifty ended in another state."}, "notes": ["In our tests the cohesive energies of 22 transition metals missed by 0.4 eV per atom on average, and a compound carries its elements' errors in proportion.", "The states at the Fermi level are averaged over about 0.1 eV.", "The formation energy is relative to bcc V, α-Ga and fcc Al.", "Our list of phases has no other structure of this formula, so none was compared."], "values": {"formation_energy_eV_per_atom": -0.244, "energy_above_hull_meV_per_atom": 81, "cohesive_energy_eV_per_atom": 3.95, "band_gap_eV": 0.0, "states_at_fermi_level_per_eV_per_atom": 0.36, "unenhanced_sommerfeld_coefficient_mJ_per_K2_per_mol_of_atoms": 0.84, "density_g_per_cm3": 5.37, "volume_Å3_per_atom": 15.21, "magnetic_order": "none", "dimensions_of_bonding": 3, "is_polar": false, "nearest_neighbours_Å": {"Ga–Al": 2.55, "V–Ga": 2.66}, "neighbours": {"V": "4 Ga at 2.66 Å, 4 V at 2.66 Å and 4 Al at 2.75 Å [cuboctahedron]", "Ga": "5 Al (1 at 2.55 and 4 at 2.66 Å) and 4 V at 2.66 Å", "Al": "5 Ga (1 at 2.55 and 4 at 2.66 Å) and 4 V at 2.75 Å"}, "shortest_distances_of_other_pairs_Å": {"Al–Al": 3.6, "Ga–Ga": 3.76}, "lowest_mixture_of_other_formulas": [{"formula": "V2Ga5", "space_group": "P4/mbm", "share_of_atoms": 0.467, "formation_energy_eV_per_atom": -0.305, "structure_is_from": "the Materials Project"}, {"formula": "VAl", "space_group": "P2_1/m", "share_of_atoms": 0.267, "formation_energy_eV_per_atom": -0.351, "structure_is_from": "OQMD"}, {"formula": "VAl3", "space_group": "I4/mmm", "share_of_atoms": 0.267, "formation_energy_eV_per_atom": -0.336, "structure_is_from": "the Materials Project"}], "energy_above_that_mixture_meV_per_atom": 81}, "structure": {"cell": {"a": 3.764, "c": 12.886}, "sites": [["V", "4c", 0, 0.5, 0], ["Ga", "4e", 0, 0, 0.146], ["Al", "4e", 0, 0, 0.3441]], "relaxed_in": "r²SCAN", "before_relaxation": {"source": "a calculated one from the Alexandria database", "space_group": "Immm", "cell": {"a": 3.595, "b": 3.991, "c": 12.978}, "sites": [["V", "2a", 0, 0, 0], ["V", "2c", 0.5, 0.5, 0], ["Ga", "4j", 0.5, 0, 0.1475], ["Al", "4j", 0.5, 0, 0.3449]]}}, "notes_on_the_results": {"notes": ["DFT reaches this structure both by itself and after a learned potential has taken the relaxation's first steps. No distortion of lower symmetry was looked for, except any that an order of spins or orbitals brings, so the crystal may be unstable against one.", "The hull is built from a list of measured and predicted phases of these elements, in the same method. Most of those were relaxed by a learned potential and then loosely by DFT, which in a few left the potential's cell as it was. Where a further search of such a phase's structure and magnetic order ended lower and lowers the hull, that result counts.", "The crystal's relaxation began in space group Immm with 6 atoms in the primitive cell, and ended within 0.03 Å of the higher symmetry of space group I4/mmm.", "No lower state came from starting with parallel or opposed spins."]}, "run_times": {"relaxation_and_ground_state": ["The learned potential PET-OMat, first guess at the structure, which DFT may not use (6 atoms): 9 s on 4 vCPUs (AMD EPYC).", "r²SCAN single point, 9 runs: from 6 s (6 atoms, 336 k-points, light settings) to 21 s (12 atoms, 168 k-points, spin-polarised, light settings) on 4 vCPUs, summing to 98 s.", "r²SCAN single point, 2 runs (12 atoms, 200 k-points, spin-polarised, light settings): 8 to 11 s each on 16 vCPUs (AMD EPYC).", "r²SCAN relaxation, 2 runs (6 atoms): 9 s (200 k-points, 8 steps) and 23 s (392 k-points, 12 steps) on 4 vCPUs.", "r²SCAN relaxation (6 atoms, 1,125 k-points, 5 steps): 10 s on 16 vCPUs (AMD EPYC).", "r²SCAN single point (6 atoms, 100 k-points, spin-polarised): 25 s on 4 vCPUs (AMD EPYC).", "r²SCAN single point with band energies (6 atoms, 512 k-points, bands at 391 k-points): 8 s on 16 vCPUs (AMD EPYC).", "Together these used 21 vCPU-minutes."]}}